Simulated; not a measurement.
{"formula": "KIrBeH6", "space_group": "P312", "property": "electric field gradients and quadrupole couplings", "method": {"name": "r²SCAN", "program": "dft", "known_error": "These runs use's own PAW data, which differ from the ground state's."}, "notes": ["The gradients are for atoms at rest. Vzz is the tensor's principal value of largest size. A coupling is the size of eQVzz/h, for the isotope's tabulated quadrupole moment Q (Stone, IAEA, INDC(NDS)-0833, 2021).", "Spin–orbit coupling is left out, which can move the gradients at and beside Ir. In our tests it moved some heavy elements' by next to nothing, and Bi's in Bi₂Se₃ by over half.", "Our tests had no ²H.", "The remaining notes are on the crystal's structure and ground state.", "The gap in r²SCAN is typically 20 to 30% too narrow, by our tests.", "With spin–orbit coupling a gap in r²SCAN is usually too narrow, so it needn't be nearer the real one than the gap without."], "structure": {"cell": {"a": 4.317, "c": 5.855}, "sites": [["K", "1a", 0, 0, 0], ["Ir", "1d", "1/3", "2/3", 0.5], ["Be", "1f", "2/3", "1/3", 0.5], ["H", "6l", 0.0144, 0.3562, 0.3383]], "relaxed_in": "r²SCAN", "starting_structure": "a calculated one from the Alexandria database"}, "values": {"sites": {"K": {"Vzz_1e21_V_per_m2": -3.09, "asymmetry": 0.0, "isotope": "39K", "quadrupole_coupling_size_MHz": 4.5, "highest_NQR_line_MHz": 2.25}, "Ir": {"Vzz_1e21_V_per_m2": 14.7, "asymmetry": 0.0, "Vzz_axis": "along c", "isotope": "191Ir", "quadrupole_coupling_size_MHz": 290, "highest_NQR_line_MHz": 145}, "Be": {"Vzz_1e21_V_per_m2": 0.6, "asymmetry": 0.0, "isotope": "9Be", "quadrupole_coupling_size_MHz": 0.761, "highest_NQR_line_MHz": 0.381}, "H": {"Vzz_1e21_V_per_m2": 1.23, "asymmetry": 0.41, "isotope": "2H", "quadrupole_coupling_size_MHz": 0.085, "highest_NQR_line_MHz": 0.073}}}, "ground_state": {"method": "r²SCAN", "program": "dft", "energy_above_hull_meV_per_atom": 40, "magnetic_order": "none"}, "notes_on_the_results": {"notes": ["By Löwdin's projections in the DFT code, Ir's d orbitals hold 8.00 electrons, and dxy + dx²−y² − (dxz + dyz)/2 − dz² is −0.02, with z along the axis of Vzz. These counts move charge from anions to cations, so they compare only between sites with like neighbours, and to about 0.03 electron. A positive imbalance makes Vzz more positive, but uneven p orbitals, which aren't counted, often outweigh it.", "The gradient at Ir is less sure than the known error says."]}, "run_times": {"this_property": ["r²SCAN single point with electric field gradients (9 atoms, 375 k-points): 13 s on 4 vCPUs (Intel Xeon).", "r²SCAN single point (9 atoms, 375 k-points): 8 s on 4 vCPUs (Intel Xeon).", "Together these used 84 vCPU-seconds."]}}